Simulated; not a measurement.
{"formula": "Mg2(BO3)F", "space_group": "Pnma", "property": "point defect", "of": {"defect": "Mg vacancy", "site": ["Mg", "4c", 0.1345, 0.25, 0.57]}, "method": {"name": "HSE06 supercell at one k-point, with the atoms held where r²SCAN left them after a search in PBEsol, and corrected for its size", "program": "VASP 6.6.1, with our DFT code for the band gap and the permittivities, and pydefect 0.10.1 for the correction", "known_error": "This sort of defect wasn't checked systematically, but donors' levels deeper than 0.1 eV were 0.3 eV from measured ones on average, and anion vacancies' 0.5 eV; it binds localised holes less deeply than our study in r²SCAN, by up to 2 eV in the widest gaps."}, "notes": ["Only the nearest neighbours are listed, so longer bonds may be left out.", "The remaining notes are on the crystal's structure and ground state.", "The gap in r²SCAN is typically 20 to 30% too narrow, by our tests."], "caution": "Some of these results are doubtful; see the notes after them.", "structure": {"cell": {"a": 9.328, "b": 3.091, "c": 9.41}, "sites": [["Mg", "4c", 0.1017, 0.25, 0.1813], ["Mg", "4c", 0.1345, 0.25, 0.57], ["B", "4c", 0.173, 0.25, 0.87], ["O", "4c", 0.0285, 0.25, 0.8571], ["O", "4c", 0.2387, 0.25, 0.0025], ["O", "4c", 0.2569, 0.25, 0.7483], ["F", "4c", 0.0081, 0.25, 0.39]], "relaxed_in": "r²SCAN", "starting_structure": "a measured one from the Crystallography Open Database"}, "values": {"host_band_gap_eV": 6.54, "stable_charges": null, "transition_levels": [{"charges": "+2/-1", "above_valence_band_eV": null, "below_conduction_band_eV": null}, {"charges": "-1/-2", "above_valence_band_eV": 1.69, "below_conduction_band_eV": 4.85}]}, "ground_state": {"method": "r²SCAN", "program": "our DFT code", "energy_above_hull_meV_per_atom": 4, "magnetic_order": "none"}, "notes_on_the_results": {"notes": ["Charges from +2 to −2 were calculated, in a supercell of 112 atoms whose images lie 11.2 Å apart. There, at one mean-value k-point, away from Γ, VASP relaxed 35 defect structures with PBEsol, and then, with r²SCAN, the best at each charge that the defect held. A relaxation stops, often at its first step in the second functional, once it is predicted to gain under 4 meV more in the first or 8 meV in the second, and that gain is counted. One that runs out of steps may have up to 50 meV left. The size correction (after Kumagai and Oba) uses a static permittivity of 5.9 to 9.1 by axis. Of two sites it is on the one that is lowest at a charge of −2, by 1.19 eV in PBEsol. Its other charges were started only there, and on another site its levels may differ.", "VASP then ran HSE06 on two of the defect's structures and on the perfect cell, with the atoms held. Those are the states that were stable in r²SCAN or might become so. The valence-band top is the perfect cell's highest level, moved by r²SCAN's step from its k-point to the true top, and the gap of 6.5 eV is HSE06's by our DFT code.", "A hybrid can put a charge's structures and spins in another order than r²SCAN does, and tends to favour bonds between anions. So any other one that r²SCAN had relaxed was to be repeated too, if by r²SCAN's differences of energy it would come within 0.2 eV of being stable in HSE06, within 0.5 eV at a charge that HSE06 hadn't yet run, or within 0.8 eV where it has more such bonds than r²SCAN's choice. That added four runs, at a charge of +2, +1, 0 and −1. By those, the charge of +2 comes out stable too. One further state at a charge of 0 was left out, since r²SCAN holds its carriers only loosely. It may be stable all the same.", "As the Fermi level rises through the gap, the defect's charge seems to go from +2 to −1, then −2. (+2/−1) isn't settled: at a charge of 0, a further hole may well be held like the one before it, but this method can't show by how much. Whatever that state's energy, the charges +1 and −1 cross 0.20 eV above the valence-band top and 6.34 eV below the conduction-band bottom, so the acceptor level is at least that deep. The charge of +2 may not be stable at all, since the state at a charge of 0 may lie lower. (−1/−2) lies 1.69 eV above the valence-band top and 4.85 eV below the conduction-band bottom.", "Counting from the valence-band top, the study from r²SCAN's energies, in the same gap, has (0/−1) not settled; (−1/−2) at 2.82 eV. That study's energy at a charge of −1 isn't plain r²SCAN's, whose self-interaction tends to spread a carrier. The trapped hole's energy is taken from its orbital, as calculated in the same structure without that carrier.", "At a charge of −2, its 3 nearest O (at first 2.04 Å away) move about 0.2 Å outwards, and its 3 nearest F (at first 2.07 Å away) move about 0.25 Å outwards. At a charge of −1, with one unpaired electron and 64% of the atoms' spin on one O, its 3 nearest O (at first 2.04 Å away) move about 0.2 Å outwards, and its 3 nearest F (at first 2.07 Å away) move about 0.2 Å outwards. At a charge of +2, one O atom nearby moves 2.2 Å, into the empty site, and then has 2 O at 1.47 Å.", "At a charge of +1, HSE06 leaves a force of 1.8 eV/Å, net of any in the perfect cell, on an atom of a localised state that misses being stable by 0.14 eV, so that state might gain up to some tenths of an eV by relaxing. With self-interaction taken out, the study in r²SCAN traps a hole 2.82 eV from the valence-band top, at a charge of −1. Methods can differ by half an eV or more on such a carrier, even on one structure.", "At a charge of 0 at least one starting structure didn't settle, or rearranged the whole cell, and is left out. At a charge of 0 or above, the vacancy's holes can bond the anions around it in many ways. So further starting structures brought those anions together, or moved one towards the empty site. The most promising new structures, if any, were also relaxed in r²SCAN, and count where it finds them clearly lower. A still lower one isn't ruled out.", "These further numbers aren't settled. By HSE06's own states, at +2, +1, −1 and −2, (+2/−1) lies 0.28 eV above the valence-band top.", "HSE06 often makes so wide a gap too narrow, by a few tenths of an eV or, in the widest, by over 2 eV, so levels may lie further from one edge or both than is given, and one just inside the true gap may be missed."]}, "run_times": {"this_property": ["Our DFT code, r²SCAN single point (28 atoms, 32 k-points): 9 s on 4 vCPUs (AMD EPYC).", "Our DFT code, HSE06 single point with band energies (28 atoms, 24 k-points, bands at 2 k-points): 66 s on 16 vCPUs (AMD EPYC).", "Our DFT code, r²SCAN single point with band energies (28 atoms, 108 k-points, bands at 4 k-points): 21 s on 4 vCPUs (AMD EPYC).", "Our DFT code, r²SCAN DFPT Γ-point phonons, permittivity and Born charges with their ground state (28 atoms, 32 k-points, further k-points of its own for the field's response): 67 s on 16 vCPUs (AMD EPYC).", "pydefect, finite-size charge corrections, 38 runs: 2 to 3 s each on 4 vCPUs (AMD EPYC), summing to 98 s.", "Its runs, timed or not, include those on the perfect crystal, and the semilocal search for the defect's structures."]}}